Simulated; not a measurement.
{"property": "the formation energy and dipole of a step, from a vicinal face", "crystal": "bcc Mo", "terrace": "(110)", "step": "the step along [1-11]", "vicinal_face": "(6 5 -1)", "PBEsol_sizes_ang": {"terraces' width": 14.05, "step's period": 2.71, "step's height": 2.21}, "series": ["The step along [1-11] on Mo(110), by the terraces' width", "The step along [1-11] between (110) terraces, on the (6 5 -1) faces of bcc crystals, by the crystal"], "method": "Plane-wave PAW DFT in VASP 6.6.1, in r²SCAN+rVV10, PBEsol, RPBE and LDA, with the dataset Mo_pv (made for PBE), a cutoff of 400 eV and 0.3 eV of first-order Methfessel–Paxton smearing, from which the energies are extrapolated to none. In rVV10, b is 11.95. PBEsol relaxed the atoms, keeping their symmetry, until no force passed 0.006 eV/Å, with rough real-space projectors and 20 k-points in the whole zone. Each method's energy is a single point on that structure, stretched to the method's own bulk lattice, on 96 k-points in PBEsol and as dense a mesh in the others. Each slab's energy includes a small correction for the truncation of its Ewald sum. The runs have no spin. There is no spin–orbit, zero-point or thermal term. No reconstruction was tried, though some real faces and edges have one.", "definitions": "A vicinal face is a regular staircase of terraces and steps, each one layer high. The step's energy is the face's energy less that of its terraces, for each period or length of step, so it includes the steps' interaction at this spacing. The terraces' part is read from a straight line through the energies of relaxed flat slabs of 4 to 12 layers, whose single points have 1525 k-points, at as many Mo atoms for the area projected on the terrace. That fit, and the mean that gives the terrace's work function, weight the thicker slabs more. The dipole is the fall in the work function from the flat terrace's, times the face's area for each period of step and the vacuum's permittivity, and is positive with its positive end outward. Each slab was cut from the bulk crystal with a centre of inversion, so that its two faces are alike, and no atom is held. Lengths are in Å, and atoms are listed from the outermost in. Neighbours are those within 3.25 Å as cut. An atom's move and the mean change in its distances to them are from the slab as cut. Its d centre is the mean energy of its filled d states, relative to the Fermi level.", "known_errors": "This method missed our check against 13 measured step energies, some of which are free energies at high temperature. r²SCAN+rVV10's median error was 17% (PBEsol 11%, LDA 14%, RPBE 41%), within our mark of 20%, but only 61% of clearly different pairs came in the right order, where we asked for 80%. Its eight values on Cu, Ag, Pt and Pb were all within 20%, and two on TiN(100) within 31%. On Nb(110) it was five times the measured value, whose surface probably held oxygen. Its dipoles were 28% under the measured one on Cu(111), and 76% under on Pt(111). In PBEsol tests, steps' energies on Cu(111), Cu(100), Ru(0001), Mo(110) and Ir(111) stayed within ±1.5% in slabs 16 to 24 Å thick. Al's were up to 17% higher at 18 Å than at 24 Å with a denser k-mesh and wider smearing, and their dipoles were up to 3.5 times as large, or of the other sign. From 24 to 36 Å, four of Al's then stayed within ±3%, though their dipoles still moved by 10 to 28%. One on Ir(110) varied by ±9% from 18 to 30 Å, one on Pb(100) by ±10% from 18 to 24 Å, and one on Pb(111) by ±13% from 18 to 36 Å. On wide terraces of Cu and Ag, a k-mesh 1.7 times as dense each way moved them by 1 to 3%. Relaxing in each method moved those on Cu, Ru, Mo and TiN(100) by at most 0.5%. None of 13 steps found a lower structure when shaken in a cell twice as long.", "step_energy_meV_per_period": {"r²SCAN+rVV10": 488, "PBEsol": 455, "RPBE": 390, "LDA": 453}, "step_energy_meV_per_ang": {"r²SCAN+rVV10": 178.8, "PBEsol": 167.9, "RPBE": 142.0, "LDA": 167.9}, "agreement": "The methods agree on its sign, and their range is 22% of their mean.", "changes_in_PBEsol's_energy_per_period_in_numerical_checks": {"a slab about 13 Å thick in place of 18": "+14 meV (3%)", "a k-mesh about 1.25 times as coarse each way": "+0 meV (0%)", "the two flat slabs of the nearest thicknesses in place of the line through all": "-1 meV (0%)"}, "trial_with_spin": "In r²SCAN+rVV10, on the relaxation's k-mesh and begun with 1 μB on each transition-metal atom, the thinner slab kept no moment over 0.05 μB.", "vicinal_face's_surface_energy_J_per_m2": {"r²SCAN+rVV10": 3.516, "PBEsol": 3.286, "RPBE": 2.769, "LDA": 3.381}, "vicinal_face's_work_function_eV": {"r²SCAN+rVV10": 4.52, "PBEsol": 4.5, "RPBE": 4.24, "LDA": 4.7}, "step_dipole_debye_per_period": {"r²SCAN+rVV10": 0.17, "PBEsol": 0.159, "RPBE": 0.152, "LDA": 0.152}, "change_in_PBEsol's_dipole_on_the_thinner_slab": "+0.007 debye (5%)", "in_PBEsol": {"missing_neighbours_per_period_beyond_the_terraces'": 2.0, "estimate_from_the_terrace's_energy_and_square_roots_of_neighbour_counts_meV_per_period": 752, "fall_in_the_step's_energy_by_relaxation_meV_per_period": 177, "slab": {"face": "(6 5 -1)", "atoms": {"Mo": 45}, "thickness_in_the_terrace's_layers": 8.2, "cell_ang": [[2.709, 0.0, 0.0], [0.903, 14.22, 0.0], [0.0, 0.0, 29.5]], "upper_face's_atoms_that_lack_neighbours": ["Mo at 0.92 12.75 23.30; 8 neighbours; moved by +0.02 -0.09 -0.19; bonds -2.9%; d centre -2.22 eV", "Mo at 2.74 10.29 22.98; 10 neighbours; moved by +0.03 -0.03 -0.12; bonds -1.8%; d centre -2.42 eV", "Mo at 1.79 7.80 22.60; 10 neighbours; moved by -0.01 +0.00 -0.09; bonds -1.3%; d centre -2.35 eV", "Mo at 0.91 5.31 22.21; 10 neighbours; moved by +0.01 +0.03 -0.09; bonds -1.1%; d centre -2.33 eV", "Mo at 2.73 2.76 21.83; 10 neighbours; moved by +0.02 +0.01 -0.07; bonds -1.0%; d centre -2.31 eV", "Mo at 1.82 0.25 21.56; 12 neighbours; moved by +0.01 +0.02 +0.05; bonds -0.4%; d centre -2.53 eV"]}}, "terrace's_surface_energy_J_per_m2": {"r²SCAN+rVV10": 3.357, "PBEsol": 3.135, "RPBE": 2.643, "LDA": 3.23}, "terrace's_work_function_eV": {"r²SCAN+rVV10": 4.69, "PBEsol": 4.66, "RPBE": 4.38, "LDA": 4.85}, "bulk_lattices_ang": {"r²SCAN+rVV10": {"a": 3.149}, "PBEsol": {"a": 3.128}, "RPBE": {"a": 3.174}, "LDA": {"a": 3.113}}, "run_times": ["r²SCAN+rVV10 fit of a bulk lattice, in VASP (1 atoms): 108 s on 16 vCPUs (AMD EPYC).", "PBEsol fit of a bulk lattice, in VASP (1 atoms): 34 s on 16 vCPUs (AMD EPYC).", "RPBE fit of a bulk lattice, in VASP (1 atoms): 27 s on 16 vCPUs (Intel Xeon).", "LDA fit of a bulk lattice, in VASP (1 atoms): 26 s on 16 vCPUs (Intel Xeon).", "PBEsol relaxation of a slab, in VASP, 2 runs (32 to 45 atoms): 494 to 1,197 s each on 32 vCPUs (AMD EPYC).", "r²SCAN+rVV10 single point of a slab, in VASP, 2 runs (32 to 45 atoms): 1,221 to 3,677 s each on 32 vCPUs (AMD EPYC).", "PBEsol relaxation of a slab, in VASP, 9 runs (4 to 12 atoms): 90 to 2,325 s each on 16 vCPUs (AMD EPYC).", "r²SCAN+rVV10 single point of a slab, in VASP, 9 runs (4 to 12 atoms): 275 to 2,699 s each on 16 vCPUs (AMD EPYC).", "PBEsol single point of a slab, in VASP, 3 runs (32 to 45 atoms): 1,265 to 3,381 s each on 32 vCPUs (AMD EPYC).", "PBEsol single point of a slab, in VASP, 9 runs (4 to 12 atoms): 87 to 1,060 s each on 16 vCPUs (AMD EPYC, Intel Xeon).", "RPBE single point of a slab, in VASP (45 atoms): 2,441 s on 32 vCPUs (AMD EPYC).", "RPBE single point of a slab, in VASP, 9 runs (4 to 12 atoms): 123 to 1,213 s each on 16 vCPUs (AMD EPYC, Intel Xeon).", "LDA single point of a slab, in VASP (45 atoms): 2,524 s on 32 vCPUs (AMD EPYC).", "LDA single point of a slab, in VASP, 9 runs (4 to 12 atoms): 108 to 1,365 s each on 16 vCPUs (AMD EPYC, Intel Xeon)."]}